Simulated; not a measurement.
{"molecule": "BeCl", "what": "The cross section and rate for the ionisation of beryllium monochloride by electrons, with its polarisability, in the gas", "formula": "BeCl", "about": "Each species is calculated as one molecule in vacuum, in its lowest form found. Molecules are chosen to fill series, and some have never been made.", "series": ["The ions of MCl, in the gas", "The ions of BeX, in the gas"], "method": {"structure": "The lowest form found of the neutral, a doublet, from starts that the learned potential OrbMol-v2 proposed. It was relaxed in ωB97X-D3(BJ), in PySCF.", "cross_section": "The binary-encounter-Bethe (BEB) model of Kim and Rudd (Phys. Rev. A 50, 3954), a formula with no fitted constant, on the binding and kinetic energies of Hartree–Fock orbitals from PySCF 2.15.1. Those are in def2-TZVP. The level with the largest share (100%) of the orbital that ωB97X-D3(BJ)'s ion lacks is moved to ωB97M-V's vertical ionisation energy, as is any that lies above that, and the others keep Hartree–Fock's energies, which are often too deep. The rates depend strongly on those levels, so they're rougher than the peak. It's the total over all the ions that a collision gives, but leaves out excitation followed by autoionisation. Orbitals of like energies are listed together. Atoms beyond Ne have that basis uncontracted, and SBKJC core potentials, after Huo and Kim (Chem. Phys. Lett. 319, 576). Ionisation from those cores is left out.", "on_G₀W₀'s_levels": "The same sum, on ωB97X-D3(BJ)'s orbitals in that basis, with their binding energies from PySCF's G₀W₀ (density-fitted, by analytic continuation), and with no level moved. Each estimates a band of the photoelectron spectrum, without spin–orbit coupling, though beyond about 20 eV a real band often breaks up into satellites. Levels that DFT puts deeper than 40 eV only keep DFT's energies, and are marked so. A level's make-up is Löwdin's, in the free atoms' orbitals. Each spin has levels of its own, which only roughly stand for the ion's multiplets.", "dipole_and_polarisability": "ωB97M-V without its VV10 term, in PySCF, with all electrons in x2c-TZVPPall and diffuse functions. The polarisability is the electronic part alone, from the dipole in small static fields."}, "checks_against_measurements": ["On 13 measured peak cross sections of main-group molecules (etchants, CO2 and halides of Si, Ga, Ge and Sn), BEB on Hartree–Fock's levels is off by a mean of 1.54 Å² (20.6%), and it misses the limits that were set beforehand (20% in values, 50% in their differences, and 85% of those with the right sign). Its mean signed error is -9.8%, and its largest is 3.71 Å². Its differences between related molecules are 38% off, and 10 of the 11 that are clearly not zero have the right sign. On those 13, BEB on G₀W₀'s levels is off by 22.7%, and misses the limits too. On 7 more (alcohols, oxides of nitrogen and C2H2), which are too few to judge, the two are off by 12.5% and 20.6%, or 16.1% and 19.5% with a rough value for SiMe4.", "The rates, and the cross sections away from the peak, aren't checked.", "On 240 measured photoelectron bands up to 20 eV, of 50 small closed-shell molecules with no metal (matched in order), G₀W₀ is off by a mean of 0.24 eV (1.6%) and at most 1.0 eV, which passes the limit of 3% that was set beforehand. On 58 measured first bands of closed shells, many with heavy atoms, G₀W₀ is off by a mean of 0.15 eV (1.3%) and at most 0.5 eV, which passes the limit of 3% that was set beforehand. Radicals' aren't checked.", "On 16 measured polarisabilities (of hydrides, halides, three metallocenes and OsO4), ωB97M-V is off by a mean of 0.31 Å³ (3.6%), which passes the limit of 6% that was set beforehand, as do its trends. It had no case like this one, so this counts as unchecked."], "vertical_ionisation_energy_eV": {"ωB97M-V": 8.59, "PBE0-D3(BJ)": 8.88, "r²SCAN-D4": 8.85, "B2GP-PLYP-D3(BJ)": 8.79, "CCSD(T)": 8.77}, "Hartree–Fock_orbitals_[binding_eV,kinetic_eV,electrons]": [[9.2, 14.3, 1, "moved to the ionisation energy"], [12.8, 21.9, 4], [14.9, 24.2, 2], [29.4, 14.9, 2], [129.3, 184.3, 2]], "BEB_cross_section_Å²": {"10 eV": 0.209, "12 eV": 0.492, "15 eV": 1.22, "20 eV": 2.63, "30 eV": 4.22, "50 eV": 5.27, "70 eV": 5.31, "100 eV": 4.95, "200 eV": 3.7, "500 eV": 2.08, "1000 eV": 1.24}, "its_peak": {"eV": 61, "Å²": 5.35}, "BEB_rate_coefficient_for_Maxwellian_electrons_m³_per_s": {"kT = 2 eV": {"value": 2.7e-16, "with_the_methods'_highest_and_lowest_ionisation_energies": [2.3e-16, 2.7e-16]}, "kT = 3 eV": {"value": 1.8e-15, "with_the_methods'_highest_and_lowest_ionisation_energies": [1.6e-15, 1.8e-15]}, "kT = 5 eV": {"value": 9.9e-15, "with_the_methods'_highest_and_lowest_ionisation_energies": [9.3e-15, 9.9e-15]}, "kT = 10 eV": {"value": 4.4e-14, "with_the_methods'_highest_and_lowest_ionisation_energies": [4.3e-14, 4.4e-14]}}, "on_G₀W₀'s_levels": {"G₀W₀_levels_[binding_eV,kinetic_eV,electrons,make-up]": [[8.9, 15.0, 1, "74% Be 2s"], [12.5, 22.1, 4, "98% Cl 3p"], [14.4, 24.5, 2, "87% Cl 3p"], [25.2, 15.1, 2, "93% Cl 3s"], [114.5, 183.9, 2, "100% Be 1s", "DFT's"]], "BEB_cross_section_Å²": {"10 eV": 0.152, "12 eV": 0.413, "15 eV": 1.24, "20 eV": 2.7, "30 eV": 4.38, "50 eV": 5.48, "70 eV": 5.53, "100 eV": 5.15, "200 eV": 3.84, "500 eV": 2.16, "1000 eV": 1.28}, "its_peak": {"eV": 60, "Å²": 5.57}, "BEB_rate_coefficient_for_Maxwellian_electrons_m³_per_s": {"kT = 2 eV": 2.4e-16, "kT = 3 eV": 1.7e-15, "kT = 5 eV": 9.9e-15, "kT = 10 eV": 4.6e-14}, "agreement": "Its first level, at 8.86 eV, is 3% above ωB97M-V's vertical ionisation energy. Its peak is 4% above that on Hartree–Fock's levels, and its rate at kT = 3 eV is 4% below theirs."}, "in_ωB97M-V": {"dipole_moment_D": 1.08, "mean_polarisability_Å³": 6.12}, "atoms_in_ωB97X-D3(BJ)_Å": "Be 0.000 0.000 0.000; Cl 0.185 0.730 1.653", "run_times": ["ωB97X-D3(BJ) relaxations of a neutral species, with its vibrations, and its single points in four functionals and with spin–orbit coupling, and its ions at that structure, its Hartree–Fock orbitals and its dipole in small fields, in PySCF (2 atoms): 44 s on 4 vCPUs (AMD EPYC).", "ωB97X-D3(BJ) single points of a neutral and its cation, with the neutral's Hartree–Fock orbitals and G0W0 levels, in PySCF (2 atoms): 14 s on 4 vCPUs (AMD EPYC)."]}